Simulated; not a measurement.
{"formula": "MgBeSi2P4", "space_group": "I-4", "property": "Bader charges", "method": {"name": "r²SCAN, with Bader's analysis of the density", "program": "our DFT code", "known_error": "In our tests on over 100 crystals, our DFT code's and VASP's mean charges of an element differed by 0.01 e in the median, and by about 0.3 e at most, in perchlorates, where our DFT code's match a calculation with all the electrons."}, "notes": ["Sites are numbered by element in the order of the structure's list, and are given only where an element's atoms differ by 0.05 e or more.", "A Bader charge is not an oxidation state: in a salt it's usually smaller, and in an alloy it also counts how the atoms share the space.", "Our own script averages the atoms' charges, and gives any maximum of the density on a bond between two like atoms of a non-metal or metalloid to those atoms.", "The remaining notes are on the crystal's structure and ground state.", "The gap in r²SCAN is typically 20 to 30% too narrow, by our tests."], "structure": {"cell": {"a": 5.368, "c": 10.417}, "sites": [["Mg", "2a", 0, 0, 0], ["Be", "2c", 0, 0.5, 0.25], ["Si", "2b", 0, 0, 0.5], ["Si", "2d", 0, 0.5, 0.75], ["P", "8g", 0.2288, 0.2354, 0.3657]], "relaxed_in": "r²SCAN", "starting_structure": "a calculated one from the Open Quantum Materials Database"}, "values": {"mean_charges_e": {"Mg": 1.61, "Be": 1.61, "Si": 2.1, "P": -1.85}, "charges_of_unlike_sites_e": {"Si1": 2.14, "Si2": 2.06}, "mean_basin_volumes_Å3": {"Mg": 6.3, "Be": 2.5, "Si": 9.0, "P": 30.8}}, "ground_state": {"method": "r²SCAN", "program": "our DFT code", "energy_above_hull_meV_per_atom": 54, "magnetic_order": "none"}, "run_times": {"this_property": ["Our DFT code, r²SCAN single point with Bader charges (8 atoms, 245 k-points): 18 s on 4 vCPUs (Intel Xeon)."]}}